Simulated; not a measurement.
{"formula": "C14H18O2", "space_group": "P-1", "property": "orbital make-up of the electronic states", "method": {"name": "r²SCAN+rVV10, with Löwdin's projections of the states", "program": "our DFT code", "known_error": "In our tests on 61 crystals, our DFT code and VASP agreed within 0.05 eV on a centre and 1 point on a share nine times in ten, but another choice of orbitals often changes a share by 10 to 60% of itself, and typically moves a centre by 0.1 eV, or by 0.3 for an early metal's d and 0.7 for a metal's p."}, "notes": ["Our DFT code projects the states on free atoms' orbitals, made orthogonal by Löwdin's method, and our own script averages over energy, so counts and shares are approximate.", "A shell's centre is the mean energy of the middle 80% of its filled states, over all its element's atoms, and its marks are the means around their 10% and 90% points. Its count includes its share of the bonds, so a formally empty shell has one too.", "What a shell has below the lowest energy that is counted, as in the 2s bands of N, O and F, is left out, so its count can be short.", "Energies are from the valence-band top, and states are counted down to −12 eV. A shell may have gaps between its marks, so its centre is a mean and needn't be a level. Weight in a distant band can pull a mark far out, and the centre too.", "The shares of the highest filled and the lowest empty state are means over any states that are degenerate with them. Those within 0.3 eV can differ, since a flatter band nearby can outweigh that state.", "The rest of the states lies in shells that aren't named, such as most elements' outer s, or in no orbital, as between the atoms.", "The remaining notes are on the crystal's structure and ground state.", "In a crystal of molecules, the gap in r²SCAN+rVV10 was typically 35 to 45% narrower than by G₀W₀ in our tests."], "structure": {"cell": {"a": 6.433, "b": 8.248, "c": 11.695, "alpha": 101.41, "beta": 97.14, "gamma": 111.36}, "sites": [["C", "2i", 0.0053, 0.3135, 0.2222], ["C", "2i", 0.0155, 0.2473, 0.9758], ["C", "2i", 0.1204, 0.1966, 0.2548], ["C", "2i", 0.1639, 0.8409, 0.5133], ["C", "2i", 0.18, 0.8393, 0.9941], ["C", "2i", 0.17, 0.4686, 0.1818], ["C", "2i", 0.2184, 0.7952, 0.8704], ["C", "2i", 0.2177, 0.3981, 0.0603], ["C", "2i", 0.2419, 0.7927, 0.4003], ["C", "2i", 0.3475, 0.2573, 0.2933], ["C", "2i", 0.3511, 0.6582, 0.3977], ["C", "2i", 0.3944, 0.5745, 0.2775], ["C", "2i", 0.4303, 0.2802, 0.7649], ["C", "2i", 0.4996, 0.4447, 0.309], ["H", "2i", 0.0114, 0.2578, 0.4988], ["H", "2i", 0.0155, 0.0569, 0.2495], ["H", "2i", 0.0417, 0.6285, 0.6972], ["H", "2i", 0.0309, 0.2084, 0.8841], ["H", "2i", 0.088, 0.5615, 0.1709], ["H", "2i", 0.1616, 0.9746, 0.5264], ["H", "2i", 0.2518, 0.5554, 0.439], ["H", "2i", 0.2667, 0.8318, 0.5913], ["H", "2i", 0.3191, 0.9461, 0.0619], ["H", "2i", 0.279, 0.5101, 0.0189], ["H", "2i", 0.3122, 0.9193, 0.8459], ["H", "2i", 0.3283, 0.7199, 0.8664], ["H", "2i", 0.2751, 0.206, 0.6953], ["H", "2i", 0.3587, 0.3531, 0.0718], ["H", "2i", 0.3809, 0.3408, 0.8428], ["H", "2i", 0.4237, 0.1675, 0.3165], ["H", "2i", 0.5158, 0.7297, 0.4623], ["H", "2i", 0.4975, 0.8127, 0.2118], ["O", "2i", 0.2165, 0.8591, 0.3183], ["O", "2i", 0.2951, 0.4997, 0.6477]], "relaxed_in": "r²SCAN+rVV10", "starting_structure": "a measured one from the Crystallography Open Database"}, "values": {"filled_shells": {"C 2p": {"electrons_per_atom": 2.9, "centre_eV": -4.67, "lower_mark_eV": -8.6, "upper_mark_eV": -1.3}, "H 1s": {"electrons_per_atom": 0.7, "centre_eV": -5.01, "lower_mark_eV": -9.1, "upper_mark_eV": -2.2}, "O 2p": {"electrons_per_atom": 4.6, "centre_eV": -3.43, "lower_mark_eV": -6.8, "upper_mark_eV": -0.3}}, "shares_within_0.3_eV_of_the_valence_band_top_percent": {"C 2p": 51, "O 2p": 39, "H 1s": 8, "the rest": 3}, "shares_within_0.3_eV_of_the_conduction_band_bottom_percent": {"C 2p": 72, "O 2p": 20, "H 1s": 3, "the rest": 4}, "shares_of_the_highest_filled_state_percent": {"C 2p": 84, "H 1s": 12, "O 2p": 3, "the rest": 1}, "shares_of_the_lowest_empty_state_percent": {"C 2p": 73, "O 2p": 19, "H 1s": 3, "the rest": 4}}, "ground_state": {"method": "r²SCAN+rVV10", "program": "our DFT code", "energy_above_hull_meV_per_atom": 159, "magnetic_order": "none"}, "notes_on_the_results": {"notes": ["The remaining notes are on the crystal's structure and ground state.", "Its volume ends 9% smaller than in the measured structure from which it began. The calculation leaves out thermal and zero-point expansion."]}, "run_times": {"this_property": ["Our DFT code, r²SCAN+rVV10 single point with density of states (68 atoms, 60 k-points, 400-point k-mesh for the density of states): 3.5 min on 16 vCPUs (Intel Xeon)."]}}